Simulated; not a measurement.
{"formula": "Ca6SeS5", "space_group": "C2/m", "property": "refractive index and optical absorption", "method": {"name": "r²SCAN by independent particles, moved to HSE06's gap, without excitons, local fields, phonons or spin–orbit coupling", "program": "dft", "known_error": "In our tests on 54 crystals with direct gaps over 1.2 eV, it missed the refractive index measured below the gap by 3% on average, while Abbe numbers were about a quarter too high, and absorption near the edge was often only half the measured."}, "notes": ["The onsets share the error of HSE06's gap. In our tests on 150 semiconductors to which it gave 1 to 4 eV, HSE06 missed the measured gap by 0.3 eV on average, and was up to about 1 eV too narrow in ionic ones.", "Coordinates of k are in the reciprocal axes of the conventional cell.", "The remaining notes are on the crystal's structure and ground state.", "The gap in r²SCAN is typically 20 to 30% too narrow, by our tests."], "caution": "Some of these results are doubtful; see the notes after them.", "values": {"refractive_index_at_long_wavelengths": 2.15, "electronic_permittivity": 4.6, "refractive_index_at_589_nm": 2.23, "birefringence_at_long_wavelengths": 0.0, "birefringence_at_589_nm": 0.0, "abbe_number": 19, "onset_of_direct_absorption_at_1_per_μm_eV": 4.06, "onset_above_band_gap_eV": 0.75, "onset_of_direct_absorption_at_10_per_μm_eV": 4.29, "direct_absorption_at_589_nm_per_μm": 0, "efficiency_of_an_ideal_solar_cell_0.5_μm_thick_by_direct_absorption_percent": 0.0}, "structure": {"cell": {"a": 7.027, "b": 12.169, "c": 7.025, "beta": 109.48}, "sites": [["Ca", "4i", 0.2548, 0, 0.7464], ["Ca", "8j", 0.2461, 0.3303, 0.7476], ["Se", "2a", 0, 0, 0], ["S", "2d", 0, 0.5, 0.5], ["S", "4g", 0, 0.3334, 0], ["S", "4h", 0, 0.166, 0.5]], "relaxed_in": "r²SCAN", "starting_structure": "a calculated one from the Alexandria database"}, "ground_state": {"method": "r²SCAN", "program": "dft", "energy_above_hull_meV_per_atom": 5, "magnetic_order": "none"}, "notes_on_the_results": {"notes": ["Every transition is moved up by 0.61 eV, which makes the least direct gap 3.95 eV, as in HSE06. The band gap in HSE06 is 3.31 eV, and without phonons nothing is absorbed between the two.", "The transition across r²SCAN's least direct gap, at the zone-boundary point k = (0.5, 0.5, −0.5), is weak: its Kane energy 2|p|²/m is 0.20 eV, as a mean over polarisations. The first transition at that point whose mean Kane energy is 1 eV or more lies 0.23 eV higher.", "Some polarisation reaches 1 per μm at 4.01 eV, and at 4.15 eV all of them do, a spread of 0.14 eV. The first polarisation lies at 40° from c and the last along b, 90° apart.", "Up to 11 eV, the mean ε₂, smoothed, has a peak of 7.5 at 7.3 eV.", "Spin–orbit coupling, which is left out, narrows the band gap by 0.06 eV, and may move the onsets by as much."]}, "run_times": {"this_property": ["HSE06 single point (12 atoms, 36 k-points): 17 s on 16 vCPUs (AMD EPYC).", "r²SCAN single point with independent-particle optics, 2 runs (12 atoms, 4×4×4 k-mesh): 20 s (1 k-point for the optics, 54 empty bands) and 9.9 min (83 empty bands) on 4 vCPUs (AMD EPYC).", "Together these used 46 vCPU-minutes."]}}